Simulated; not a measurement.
{"formula": "YIn2", "space_group": "I4_1/amd", "property": "relaxed structure and formation energy", "method": {"name": "r²SCAN", "program": "dft", "known_error": "On alloys and other crystals with few anions or none in our tests, it missed measured formation enthalpies by 0.05 eV per atom and volumes by 1.5% on average. Its competing phases and elements may have used any of our builds. Put on one zero, their energies agreed within 0.13 meV per atom in nine of ten, but about one magnetic run in fifty ended in another state."}, "notes": ["A learned potential took the relaxation's first steps, and DFT finished it. No distortion of lower symmetry was looked for, except any that an order of spins or orbitals brings, so the crystal may be unstable against one.", "The hull is built from a list of measured and predicted phases of these elements, in the same method. Most of those were relaxed by a learned potential and then loosely by DFT, which in a few left the potential's cell as it was.", "In our tests the cohesive energies of 22 transition metals missed by 0.4 eV per atom on average, and a compound carries its elements' errors in proportion.", "The states at the Fermi level are averaged over about 0.1 eV.", "A label such as In1 counts that element's sites, in the structure's order.", "The formation energy is relative to hcp Y (ferromagnetic in r²SCAN, unlike the real metal; the moments lower that metal by about 40 meV per Y atom) and tetragonal In."], "values": {"formation_energy_eV_per_atom": -0.564, "energy_above_hull_meV_per_atom": 26, "cohesive_energy_eV_per_atom": 3.54, "band_gap_eV": 0.0, "states_at_fermi_level_per_eV_per_atom": 0.58, "unenhanced_sommerfeld_coefficient_mJ_per_K2_per_mol_of_atoms": 1.36, "density_g_per_cm3": 6.94, "volume_Å3_per_atom": 25.41, "magnetic_order": "none", "dimensions_of_bonding": 3, "is_polar": false, "nearest_neighbours_Å": {"In–In": 3.12, "Y–In": 3.16}, "neighbours": {"Y": "10 In at 3.16 to 3.36 Å and 2 Y at 3.62 Å [cuboctahedron]", "In1": "4 Y (2 at 3.16 and 2 at 3.22 Å) and 8 In (4 at 3.25, 2 at 3.40 and 2 at 3.47 Å) [cuboctahedron]", "In2": "6 In (2 at 3.12, 2 at 3.40 and 2 at 3.47 Å) and 6 Y (4 at 3.26 and 2 at 3.36 Å) [cuboctahedron]"}, "lowest_mixture_of_other_formulas": [{"formula": "Y3In5", "space_group": "Pnma", "share_of_atoms": 0.667, "formation_energy_eV_per_atom": -0.621, "structure_is_from": "the Materials Project"}, {"formula": "YIn3", "space_group": "Pm-3m", "share_of_atoms": 0.333, "formation_energy_eV_per_atom": -0.528, "structure_is_from": "the Materials Project"}], "energy_above_that_mixture_meV_per_atom": 26}, "structure": {"origin_choice": 2, "cell": {"a": 4.591, "c": 28.943}, "sites": [["Y", "8e", 0, 0.25, 0.2983], ["In", "8e", 0, 0.25, 0.1235], ["In", "8e", 0, 0.25, 0.7866]], "relaxed_in": "r²SCAN", "before_relaxation": {"source": "a calculated one, made by putting other elements into a structure from the Materials Project or the Crystallography Open Database and relaxing it with the learned potential PET-OMat", "space_group": "I4_1/amd", "origin_choice": 2, "cell": {"a": 4.648, "c": 28.694}, "sites": [["Y", "8e", 0, 0.25, 0.2983], ["In", "8e", 0, 0.25, 0.1241], ["In", "8e", 0, 0.25, 0.787]]}}, "notes_on_the_results": {"notes": ["Another structure of this formula, one built by analogy with a form of LuIn₂, in space group Cmmm, lies 9 meV per atom below the crystal. That structure has a formation energy of −0.573 eV per atom and 25.4 Å³ per atom, and is listed with 6 atoms in its primitive cell. On its own mesh of k-points, that structure's gap is zero in r²SCAN.", "No lower state came from starting with parallel or opposed spins."]}, "run_times": {"relaxation_and_ground_state": ["The learned potential PET-MAD, first guess at the structure, which DFT may not use (12 atoms): 10 s on 4 vCPUs (AMD EPYC).", "r²SCAN single point, 9 runs (12 atoms): from 10 s (128 k-points, light settings) to 30 s (128 k-points, spin-polarised, light settings) on 4 vCPUs (AMD EPYC), summing to 3.0 min.", "r²SCAN single point, 2 runs (24 atoms, 64 k-points, spin-polarised, light settings): 15 to 16 s each on 16 vCPUs (AMD EPYC).", "r²SCAN relaxation (12 atoms, 128 k-points, 4 steps): 7 s on 16 vCPUs (AMD EPYC).", "r²SCAN single point with band energies (12 atoms, 144 k-points, bands at 91 k-points): 12 s on 16 vCPUs (AMD EPYC).", "Together these used 26 vCPU-minutes."]}}